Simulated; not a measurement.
{"formula": "BaNi2Ir", "space_group": "R-3m", "property": "relaxed structure and formation energy", "method": {"name": "r²SCAN", "program": "dft", "known_error": "On magnetic metals in our tests, it missed measured formation enthalpies by 0.08 eV per atom and volumes by 2% on average. Its competing phases and elements may have used one too. Put on one zero, their energies agreed within 0.13 meV per atom in nine of ten, but about one magnetic run in fifty ended in another state."}, "notes": ["A learned potential took the relaxation's first steps, and DFT finished it. No distortion of lower symmetry was looked for, except any that an order of spins or orbitals brings, so the crystal may be unstable against one.", "The values with spin–orbit coupling rest on a further run, with no atom moved and the spins started along c. All the others leave it out.", "The hull is built from a list of measured and predicted phases of these elements, in the same method. Most of those were relaxed by a learned potential and then loosely by DFT, which in a few left the potential's cell as it was.", "In our tests the cohesive energies of 22 transition metals missed by 0.4 eV per atom on average, and a compound carries its elements' errors in proportion.", "The states at the Fermi level are averaged over about 0.1 eV.", "The formation energy is relative to bcc Ba, ferromagnetic fcc Ni and fcc Ir.", "Our list of phases has no other structure of this formula, so none was compared.", "The magnetic orders were compared without spin–orbit coupling, which is strong on Ir, and can change which is lowest."], "caution": "Some of these results are doubtful; see the notes after them.", "values": {"formation_energy_eV_per_atom": -0.134, "energy_above_hull_meV_per_atom": 26, "cohesive_energy_eV_per_atom": 4.75, "band_gap_eV": 0.0, "states_at_fermi_level_per_eV_per_atom": 1.25, "unenhanced_sommerfeld_coefficient_mJ_per_K2_per_mol_of_atoms": 2.94, "density_g_per_cm3": 8.95, "volume_Å3_per_atom": 20.73, "magnetic_order": "ferromagnetic", "kind_of_order_is_decided_in_this_method": false, "net_moment_μB_per_formula_unit": 0.81, "formation_energy_with_spin_orbit_eV_per_atom": -0.139, "band_gap_with_spin_orbit_eV": 0.0, "states_at_fermi_level_with_spin_orbit_per_eV_per_atom": 1.17, "dimensions_of_bonding": 3, "is_polar": false, "nearest_neighbours_Å": {"Ni–Ir": 2.44, "Ba–Ni": 2.93}, "neighbours": {"Ba": "8 Ni (2 at 2.93 and 6 at 3.48 Å, the nearest two 180° apart) and 6 Ir at 3.64 Å", "Ni": "3 Ir at 2.44 Å, 3 Ni at 2.47 Å and 4 Ba (1 at 2.93 and 3 at 3.48 Å)", "Ir": "6 Ni at 2.44 Å and 6 Ba at 3.64 Å [distorted icosahedron]"}, "lowest_mixture_of_other_formulas": [{"formula": "Ba2Ni2Ir", "space_group": "R-3m", "share_of_atoms": 0.417, "formation_energy_eV_per_atom": -0.168, "structure_is_from": "Alexandria"}, {"formula": "Ni", "share_of_atoms": 0.333}, {"formula": "BaIr2", "space_group": "P4_332", "share_of_atoms": 0.25, "formation_energy_eV_per_atom": -0.362, "structure_is_by_analogy": true}], "energy_above_that_mixture_meV_per_atom": 26}, "structure": {"cell": {"a": 4.202, "c": 16.267}, "sites": [["Ba", "3a", 0, 0, 0], ["Ni", "6c", 0, 0, 0.1803], ["Ir", "3b", 0, 0, 0.5]], "relaxed_in": "r²SCAN", "before_relaxation": {"source": "a calculated one from the Alexandria database", "space_group": "R-3m", "cell": {"a": 4.244, "c": 16.409}, "sites": [["Ba", "3a", 0, 0, 0], ["Ni", "6c", 0, 0, 0.1819], ["Ir", "3b", 0, 0, 0.5]]}}, "notes_on_the_results": {"notes": ["The relaxed crystal is itself among the listed phases, one from Alexandria.", "The magnetic order is undecided, since the lowest states are too close to rank with confidence. DFT often gives a metal weak moments that the real one lacks, so this one's may not be real."]}, "run_times": {"relaxation_and_ground_state": ["The learned potential PET-OMat, first guess at the structure, which DFT may not use (4 atoms): 9 s on 4 vCPUs (AMD EPYC).", "r²SCAN single point, 6 runs: from 6 s (4 atoms, 675 k-points, light settings) to 14 s (8 atoms, 392 k-points, spin-polarised, light settings) on 4 vCPUs (AMD EPYC), summing to 60 s.", "r²SCAN single point, 6 runs (spin-polarised): from 9 s (8 atoms, 392 k-points, light settings) to 18 s (8 atoms, 1,352 k-points) on 16 vCPUs (AMD EPYC), summing to 82 s.", "r²SCAN relaxation (4 atoms, 500 k-points, spin-polarised, 5 steps): 15 s on 4 vCPUs (AMD EPYC).", "r²SCAN relaxation, 3 runs (spin-polarised): from 24 s (4 atoms, 2,560 k-points, 5 steps) to 30 s (4 atoms, 2,704 k-points, 6 steps) on 16 vCPUs (AMD EPYC), summing to 80 s.", "r²SCAN single point, 3 runs (spin-polarised, light settings): from 22 s (4 atoms, 675 k-points) to 41 s (8 atoms, 392 k-points) on 4 vCPUs (AMD EPYC), summing to 96 s.", "r²SCAN single point with band energies (4 atoms, 2,704 k-points, bands at 264 k-points, spin-polarised): 23 s on 16 vCPUs (AMD EPYC).", "r²SCAN single point with density of states (4 atoms, 1,960 k-points, spin-polarised): 17 s on 16 vCPUs (AMD EPYC).", "r²SCAN+SOC single point with density of states (4 atoms, 1,960 k-points): 58 s on 16 vCPUs (AMD EPYC).", "Together these used 81 vCPU-minutes."]}}